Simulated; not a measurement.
{"material": "amorphous Sm₀.₉Ta₀.₁O₁.₆ on GaN", "family": "amorphous insulators on GaN and silicon carbide", "design": {"channel": "GaN", "host": "Sm", "guest": "Ta", "share": 0.1, "nitrogen": 0}, "what": "one periodic stack of amorphous Sm₀.₉Ta₀.₁O₁.₆ and GaN(0001), with two interfaces", "formula": "Ga120Sm36Ta4H18N120O73", "method": "Quenched from the melt with the learned potential PET-MAD, and partly relaxed in r²SCAN (our DFT code) with the channel's inner planes held. The barriers use this stack's line-up, HSE06 edges for the channel, and dielectric-dependent PBE0 edges for the vibrating glass. The channel is two mirrored halves, whose backs are capped with hydrogen and face each other across a gap.", "check_against_measurements": {"summary": "Barriers for holes were compared with 18 photoemission values from three groups, mostly of simple oxides on GaN. A change of insulator within one group's values was 0.63 eV off, against 1.03 eV for predicting no change, but among the metal oxides alone it was hardly better than predicting no change. Barriers for electrons failed the same check (1.6 eV off, no better than no change), and oxynitrides, the interface's own dipole and the other properties are unchecked.", "properties": {"barrier for holes": {"bar": "missed, with an error in a change of 0.63 eV, where 0.5 was allowed and predicting no change gives 1.03", "least_change_taken_as_resolved": "0.65 eV"}}, "failed": {"barrier for electrons": "an error in a change of 1.63 eV, against a bar of 0.50 and 1.60 for predicting no change"}}, "known_limit": "Against 12 measured cases on GaN and SiC, ten of this method's conduction edges were within about 0.8 eV, as often high as low. MgO's was about 3 eV too low, and that of an oxide of Al and Ti 1.5 eV too high. So a change in the barrier for electrons between insulators was no better than predicting none. Where our DFT code holds a lanthanide's 4f shell in the core, it uses pslibrary's PAW files with an added f projector. That projector was set by agreement with VASP, so a repeat in VASP isn't wholly independent.", "caveats": ["The learned potential treated Sm as Y. DFT has Sm with its 4f shell in the core, so the edges leave out any 4f levels.", "By our own rule, a cell is partly crystallised if its cations' strongest Bragg peak is over half a perfect crystal's. Glassy ones have 0.15 to 0.4 of it, and some lie between.", "The hybrid's gaps of these glasses can miss those of real films by about 2 eV either way. Silica's is 9.9 eV against a measured 8.9 (Afanas'ev and Stesmans, 2000), and MgO's barriers on GaN are 2.3 eV for holes and 0.1 for electrons, against a measured 1.2 and 2.8 (Supardan and colleagues, 2019)."], "quench_ps": 13.8, "partly_crystallised": false, "strongest_bragg_peak_of_the_cations": 0.257, "barriers_ev": {"electrons": 1.098, "holes": 1.103}, "r2scan_gap_at_one_k_point_ev": 1.284, "largest_force_left_ev_angstrom": 0.149, "structure_from_learned_potential": {"lattice_angstrom": [[9.567, 5.524, 0.0], [-9.567, 5.524, 0.0], [0.0, 0.0, 46.3]], "sites_fractional": [["Ga", 0.994, 0.4975, 0.6043], ["Ga", 0.1684, 0.8371, 0.6048], ["Ga", 0.9978, 0.991, 0.6056], ["Ga", 0.1703, 0.3272, 0.6065], ["Ga", 0.3125, 0.6506, 0.607], ["Ga", 0.3344, 0.1697, 0.6081], ["Ga", 0.5009, 0.5106, 0.6078], ["Ga", 0.6701, 0.8351, 0.6058], ["Ga", 0.499, 0.9933, 0.6073], ["Ga", 0.6658, 0.3362, 0.6057], ["Ga", 0.837, 0.6643, 0.6064], ["Ga", 0.8479, 0.1706, 0.6085], ["N", 0.161, 0.6663, 0.5913], ["N", 0.3398, 0.0051, 0.5928], ["N", 0.1658, 0.16, 0.5923], ["N", 0.331, 0.497, 0.5922], ["N", 0.4917, 0.8229, 0.5942], ["N", 0.4985, 0.3385, 0.5934], ["N", 0.6708, 0.6688, 0.5924], ["N", 0.8353, 0.0022, 0.5923], ["N", 0.6707, 0.1643, 0.5953], ["N", 0.829, 0.4968, 0.5908], ["N", 0.0003, 0.8294, 0.5908], ["N", 0.0059, 0.3345, 0.5922], ["Ga", 0.1664, 0.6668, 0.5496], ["Ga", 0.3346, 0.0015, 0.5504], ["Ga", 0.1669, 0.1657, 0.5503], ["Ga", 0.3333, 0.4996, 0.5502], ["Ga", 0.4984, 0.8314, 0.5509], ["Ga", 0.4993, 0.3343, 0.5508], ["Ga", 0.6673, 0.6665, 0.5503], ["Ga", 0.8339, 0.0008, 0.5502], ["Ga", 0.6679, 0.1663, 0.5512], ["Ga", 0.8328, 0.5001, 0.5494], ["Ga", 0.9998, 0.8326, 0.5495], ["Ga", 0.0009, 0.333, 0.5501], ["N", 0.0, 0.5, 0.5361], ["N", 0.1667, 0.8333, 0.5361], ["N", 0.0, 0.0, 0.5361], ["N", 0.1667, 0.3333, 0.5361], ["N", 0.3333, 0.6667, 0.5361], ["N", 0.3333, 0.1667, 0.5361], ["N", 0.5, 0.5, 0.5361], ["N", 0.6667, 0.8333, 0.5361], ["N", 0.5, 0.0, 0.5361], ["N", 0.6667, 0.3333, 0.5361], ["N", 0.8333, 0.6667, 0.5361], ["N", 0.8333, 0.1667, 0.5361], ["Ga", 0.0, 0.5, 0.4938], ["Ga", 0.1667, 0.8333, 0.4938], ["Ga", 0.0, 0.0, 0.4938], ["Ga", 0.1667, 0.3333, 0.4938], ["Ga", 0.3333, 0.6667, 0.4938], ["Ga", 0.3333, 0.1667, 0.4938], ["Ga", 0.5, 0.5, 0.4938], ["Ga", 0.6667, 0.8333, 0.4938], ["Ga", 0.5, 0.0, 0.4938], ["Ga", 0.6667, 0.3333, 0.4938], ["Ga", 0.8333, 0.6667, 0.4938], ["Ga", 0.8333, 0.1667, 0.4938], ["N", 0.1667, 0.6667, 0.48], ["N", 0.3333, 1.0, 0.48], ["N", 0.1667, 0.1667, 0.48], ["N", 0.3333, 0.5, 0.48], ["N", 0.5, 0.8333, 0.48], ["N", 0.5, 0.3333, 0.48], ["N", 0.6667, 0.6667, 0.48], ["N", 0.8333, 1.0, 0.48], ["N", 0.6667, 0.1667, 0.48], ["N", 0.8333, 0.5, 0.48], ["N", 0.0, 0.8333, 0.48], ["N", 1.0, 0.3333, 0.48], ["Ga", 0.1667, 0.6667, 0.4377], ["Ga", 0.3333, 1.0, 0.4377], ["Ga", 0.1667, 0.1667, 0.4377], ["Ga", 0.3333, 0.5, 0.4377], ["Ga", 0.5, 0.8333, 0.4377], ["Ga", 0.5, 0.3333, 0.4377], ["Ga", 0.6667, 0.6667, 0.4377], ["Ga", 0.8333, 1.0, 0.4377], ["Ga", 0.6667, 0.1667, 0.4377], ["Ga", 0.8333, 0.5, 0.4377], ["Ga", 0.0, 0.8333, 0.4377], ["Ga", 1.0, 0.3333, 0.4377], ["N", 0.0, 0.5, 0.4239], ["N", 0.1667, 0.8333, 0.4239], ["N", 0.0, 0.0, 0.4239], ["N", 0.1667, 0.3333, 0.4239], ["N", 0.3333, 0.6667, 0.4239], ["N", 0.3333, 0.1667, 0.4239], ["N", 0.5, 0.5, 0.4239], ["N", 0.6667, 0.8333, 0.4239], ["N", 0.5, 0.0, 0.4239], ["N", 0.6667, 0.3333, 0.4239], ["N", 0.8333, 0.6667, 0.4239], ["N", 0.8333, 0.1667, 0.4239], ["Ga", 0.0, 0.5, 0.3816], ["Ga", 0.1667, 0.8333, 0.3816], ["Ga", 0.0, 0.0, 0.3816], ["Ga", 0.1667, 0.3333, 0.3816], ["Ga", 0.3333, 0.6667, 0.3816], ["Ga", 0.3333, 0.1667, 0.3816], ["Ga", 0.5, 0.5, 0.3816], ["Ga", 0.6667, 0.8333, 0.3816], ["Ga", 0.5, 0.0, 0.3816], ["Ga", 0.6667, 0.3333, 0.3816], ["Ga", 0.8333, 0.6667, 0.3816], ["Ga", 0.8333, 0.1667, 0.3816], ["N", 0.1667, 0.6667, 0.3678], ["N", 0.3333, 1.0, 0.3678], ["N", 0.1667, 0.1667, 0.3678], ["N", 0.3333, 0.5, 0.3678], ["N", 0.5, 0.8333, 0.3678], ["N", 0.5, 0.3333, 0.3678], ["N", 0.6667, 0.6667, 0.3678], ["N", 0.8333, 1.0, 0.3678], ["N", 0.6667, 0.1667, 0.3678], ["N", 0.8333, 0.5, 0.3678], ["N", 0.0, 0.8333, 0.3678], ["N", 1.0, 0.3333, 0.3678], ["H", 0.3333, 1.0, 0.3458], ["H", 0.1667, 0.1667, 0.3458], ["H", 0.3333, 0.5, 0.3458], ["H", 0.5, 0.8333, 0.3458], ["H", 0.6667, 0.6667, 0.3458], ["H", 0.6667, 0.1667, 0.3458], ["H", 0.8333, 0.5, 0.3458], ["H", 0.0, 0.8333, 0.3458], ["H", 1.0, 0.3333, 0.3458], ["Ga", 0.0097, 0.5034, 0.0006], ["Ga", 0.1678, 0.8402, 0.0018], ["Ga", 0.0025, 0.007, 0.9999], ["Ga", 0.1769, 0.3388, 0.9995], ["Ga", 0.3396, 0.6689, 0.0098], ["Ga", 0.34, 0.1703, 0.9982], ["Ga", 0.5086, 0.503, 0.999], ["Ga", 0.6741, 0.8333, 0.0004], ["Ga", 0.5031, 0.999, 0.9979], ["Ga", 0.6751, 0.3406, 0.0006], ["Ga", 0.8394, 0.6693, 0.9988], ["Ga", 0.8318, 0.1658, 0.0003], ["N", 0.1738, 0.6739, 0.0151], ["N", 0.3397, 0.0037, 0.0133], ["N", 0.1743, 0.1712, 0.0136], ["N", 0.3408, 0.5025, 0.0148], ["N", 0.507, 0.8372, 0.0142], ["N", 0.5042, 0.3355, 0.0137], ["N", 0.6722, 0.6669, 0.0143], ["N", 0.8354, 0.002, 0.0146], ["N", 0.6659, 0.1667, 0.0136], ["N", 0.8438, 0.5054, 0.0143], ["N", 0.0011, 0.8388, 0.014], ["N", 0.005, 0.3333, 0.0132], ["Ga", 0.1652, 0.6674, 0.0575], ["Ga", 0.3351, 0.0016, 0.0555], ["Ga", 0.168, 0.1667, 0.0556], ["Ga", 0.3342, 0.4974, 0.0573], ["Ga", 0.5037, 0.837, 0.0571], ["Ga", 0.5002, 0.3331, 0.0556], ["Ga", 0.6675, 0.6663, 0.0558], ["Ga", 0.8342, 0.0006, 0.0562], ["Ga", 0.6665, 0.1668, 0.0556], ["Ga", 0.8342, 0.501, 0.056], ["Ga", 0.9989, 0.8338, 0.056], ["Ga", 0.0005, 0.3328, 0.0556], ["N", 0.0, 0.5, 0.0699], ["N", 0.1667, 0.8333, 0.0699], ["N", 0.0, 0.0, 0.0699], ["N", 0.1667, 0.3333, 0.0699], ["N", 0.3333, 0.6667, 0.0699], ["N", 0.3333, 0.1667, 0.0699], ["N", 0.5, 0.5, 0.0699], ["N", 0.6667, 0.8333, 0.0699], ["N", 0.5, 0.0, 0.0699], ["N", 0.6667, 0.3333, 0.0699], ["N", 0.8333, 0.6667, 0.0699], ["N", 0.8333, 0.1667, 0.0699], ["Ga", 0.0, 0.5, 0.1122], ["Ga", 0.1667, 0.8333, 0.1122], ["Ga", 0.0, 0.0, 0.1122], ["Ga", 0.1667, 0.3333, 0.1122], ["Ga", 0.3333, 0.6667, 0.1122], ["Ga", 0.3333, 0.1667, 0.1122], ["Ga", 0.5, 0.5, 0.1122], ["Ga", 0.6667, 0.8333, 0.1122], ["Ga", 0.5, 0.0, 0.1122], ["Ga", 0.6667, 0.3333, 0.1122], ["Ga", 0.8333, 0.6667, 0.1122], ["Ga", 0.8333, 0.1667, 0.1122], ["N", 0.1667, 0.6667, 0.126], ["N", 0.3333, 1.0, 0.126], ["N", 0.1667, 0.1667, 0.126], ["N", 0.3333, 0.5, 0.126], ["N", 0.5, 0.8333, 0.126], ["N", 0.5, 0.3333, 0.126], ["N", 0.6667, 0.6667, 0.126], ["N", 0.8333, 1.0, 0.126], ["N", 0.6667, 0.1667, 0.126], ["N", 0.8333, 0.5, 0.126], ["N", 0.0, 0.8333, 0.126], ["N", 1.0, 0.3333, 0.126], ["Ga", 0.1667, 0.6667, 0.1683], ["Ga", 0.3333, 1.0, 0.1683], ["Ga", 0.1667, 0.1667, 0.1683], ["Ga", 0.3333, 0.5, 0.1683], ["Ga", 0.5, 0.8333, 0.1683], ["Ga", 0.5, 0.3333, 0.1683], ["Ga", 0.6667, 0.6667, 0.1683], ["Ga", 0.8333, 1.0, 0.1683], ["Ga", 0.6667, 0.1667, 0.1683], ["Ga", 0.8333, 0.5, 0.1683], ["Ga", 0.0, 0.8333, 0.1683], ["Ga", 1.0, 0.3333, 0.1683], ["N", 0.0, 0.5, 0.1821], ["N", 0.1667, 0.8333, 0.1821], ["N", 0.0, 0.0, 0.1821], ["N", 0.1667, 0.3333, 0.1821], ["N", 0.3333, 0.6667, 0.1821], ["N", 0.3333, 0.1667, 0.1821], ["N", 0.5, 0.5, 0.1821], ["N", 0.6667, 0.8333, 0.1821], ["N", 0.5, 0.0, 0.1821], ["N", 0.6667, 0.3333, 0.1821], ["N", 0.8333, 0.6667, 0.1821], ["N", 0.8333, 0.1667, 0.1821], ["Ga", 0.0, 0.5, 0.2244], ["Ga", 0.1667, 0.8333, 0.2244], ["Ga", 0.0, 0.0, 0.2244], ["Ga", 0.1667, 0.3333, 0.2244], ["Ga", 0.3333, 0.6667, 0.2244], ["Ga", 0.3333, 0.1667, 0.2244], ["Ga", 0.5, 0.5, 0.2244], ["Ga", 0.6667, 0.8333, 0.2244], ["Ga", 0.5, 0.0, 0.2244], ["Ga", 0.6667, 0.3333, 0.2244], ["Ga", 0.8333, 0.6667, 0.2244], ["Ga", 0.8333, 0.1667, 0.2244], ["N", 0.1667, 0.6667, 0.2382], ["N", 0.3333, 1.0, 0.2382], ["N", 0.1667, 0.1667, 0.2382], ["N", 0.3333, 0.5, 0.2382], ["N", 0.5, 0.8333, 0.2382], ["N", 0.5, 0.3333, 0.2382], ["N", 0.6667, 0.6667, 0.2382], ["N", 0.8333, 1.0, 0.2382], ["N", 0.6667, 0.1667, 0.2382], ["N", 0.8333, 0.5, 0.2382], ["N", 0.0, 0.8333, 0.2382], ["N", 1.0, 0.3333, 0.2382], ["H", 0.3333, 1.0, 0.2602], ["H", 0.1667, 0.1667, 0.2602], ["H", 0.3333, 0.5, 0.2602], ["H", 0.5, 0.8333, 0.2602], ["H", 0.6667, 0.6667, 0.2602], ["H", 0.6667, 0.1667, 0.2602], ["H", 0.8333, 0.5, 0.2602], ["H", 0.0, 0.8333, 0.2602], ["H", 1.0, 0.3333, 0.2602], ["O", 0.1204, 0.1939, 0.8322], ["O", 0.977, 0.4976, 0.7058], ["O", 0.8813, 0.1995, 0.6494], ["Sm", 0.5539, 0.1842, 0.9352], ["O", 0.0386, 0.006, 0.754], ["O", 0.4826, 0.5433, 0.7855], ["O", 0.0936, 0.6254, 0.9085], ["Sm", 0.4721, 0.7476, 0.6643], ["O", 0.929, 0.4245, 0.7901], ["O", 0.0144, 0.0409, 0.9608], ["O", 0.013, 0.6802, 0.8528], ["O", 0.1477, 0.601, 0.8168], ["Sm", 0.0896, 0.4733, 0.7432], ["O", 0.5966, 0.0654, 0.8911], ["O", 0.6706, 0.8238, 0.9614], ["O", 0.6522, 0.9729, 0.7535], ["O", 0.2657, 0.6158, 0.6474], ["O", 0.8564, 0.6634, 0.6457], ["O", 0.5021, 0.5444, 0.6475], ["Sm", 0.6989, 0.6966, 0.8022], ["O", 0.2056, 0.3626, 0.9601], ["Sm", 0.1522, 0.5956, 0.8655], ["Sm", 0.1892, 0.225, 0.7416], ["O", 0.0388, 0.6584, 0.7573], ["O", 0.2169, 0.0781, 0.7054], ["Sm", 0.0055, 0.0824, 0.8714], ["Sm", 0.3601, 0.0107, 0.7986], ["O", 0.5845, 0.1391, 0.8002], ["O", 0.1507, 0.3466, 0.7789], ["Sm", 0.6127, 0.4183, 0.8731], ["Sm", 0.0381, 0.6762, 0.6694], ["O", 0.8892, 0.9852, 0.6987], ["Sm", 0.1362, 0.8876, 0.7323], ["O", 0.8379, 0.6038, 0.8057], ["Sm", 0.142, 0.9912, 0.9327], ["O", 0.3368, 0.1802, 0.6486], ["Sm", 0.4306, 0.8472, 0.7382], ["O", 0.4025, 0.3512, 0.7252], ["Sm", 0.5152, 0.3824, 0.6706], ["O", 0.7774, 0.3169, 0.9088], ["O", 0.4986, 0.5168, 0.8983], ["Ta", 0.8127, 0.2424, 0.8737], ["Sm", 0.5164, 0.5748, 0.7353], ["O", 0.1524, 0.1807, 0.9091], ["Sm", 0.8199, 0.5631, 0.7288], ["O", 0.4199, 0.8539, 0.7897], ["Sm", 0.6561, 0.9853, 0.8005], ["O", 0.8686, 0.1246, 0.9002], ["O", 0.1853, 0.8514, 0.6441], ["Sm", 0.3597, 0.6437, 0.7991], ["O", 0.5095, 0.5048, 0.9598], ["O", 0.3083, 0.5161, 0.8418], ["O", 0.1187, 0.8496, 0.7998], ["Sm", 0.673, 0.6649, 0.9321], ["O", 0.1707, 0.3075, 0.6462], ["O", 0.9745, 0.491, 0.6434], ["O", 0.1069, 0.323, 0.7124], ["Sm", 0.8838, 0.5153, 0.9343], ["Sm", 0.076, 0.4075, 0.668], ["Sm", 0.3638, 0.349, 0.9285], ["O", 0.6694, 0.3876, 0.7569], ["O", 0.537, 0.7536, 0.7086], ["Sm", 0.7005, 0.3591, 0.8027], ["O", 0.9433, 0.8977, 0.8431], ["O", 0.98, 0.9565, 0.6445], ["O", 0.8274, 0.1422, 0.8392], ["O", 0.5322, 0.3754, 0.8294], ["Sm", 0.5198, 0.6773, 0.8669], ["O", 0.6506, 0.8092, 0.9019], ["Sm", 0.0148, 0.2226, 0.9386], ["O", 0.6527, 0.3315, 0.6457], ["Sm", 0.8104, 0.9198, 0.7414], ["O", 0.9561, 0.7577, 0.7041], ["O", 0.3462, 0.0011, 0.848], ["O", 0.6726, 0.8433, 0.6455], ["O", 0.7083, 0.6513, 0.8528], ["Sm", 0.6819, 0.9737, 0.9303], ["Sm", 0.4858, 0.2173, 0.7384], ["Ta", 0.8982, 0.7418, 0.8683], ["O", 0.3699, 0.7679, 0.8794], ["O", 0.2912, 0.1698, 0.7848], ["Sm", 0.3431, 0.3498, 0.8124], ["O", 0.356, 0.9969, 0.7508], ["Sm", 0.8021, 0.7887, 0.6722], ["O", 0.0073, 0.3701, 0.8678], ["Ta", 0.4077, 0.9543, 0.8798], ["O", 0.1596, 0.8398, 0.9622], ["O", 0.5015, 0.9748, 0.9575], ["Ta", 0.021, 0.6493, 0.7979], ["Sm", 0.3357, 0.0073, 0.6728], ["O", 0.35, 0.1686, 0.9579], ["O", 0.7458, 0.3391, 0.8516], ["O", 0.6567, 0.5519, 0.7009], ["Sm", 0.0469, 0.0091, 0.8013], ["O", 0.5681, 0.7758, 0.8237], ["O", 0.7985, 0.5988, 0.8998], ["Sm", 0.0313, 0.3345, 0.8175], ["O", 0.8397, 0.6622, 0.9596], ["O", 0.8184, 0.1504, 0.9608], ["Sm", 0.2374, 0.7285, 0.9403], ["O", 0.0569, 0.5341, 0.9623], ["O", 0.307, 0.9428, 0.9124], ["Sm", 0.687, 0.1776, 0.6646], ["O", 0.4737, 0.2581, 0.9031], ["O", 0.5413, 0.182, 0.6966], ["O", 0.8238, 0.9284, 0.7923], ["O", 0.3126, 0.6207, 0.7506], ["O", 0.7335, 0.6976, 0.7534], ["O", 0.5052, 0.9815, 0.6494], ["Sm", 0.0821, 0.1176, 0.6736], ["O", 0.2657, 0.8243, 0.7031], ["O", 0.6945, 0.3545, 0.9616], ["O", 0.9836, 0.8854, 0.8976]]}, "structure_after_r2scan": {"lattice_angstrom": [[9.567, 5.524, 0.0], [-9.567, 5.524, 0.0], [0.0, 0.0, 46.3]], "sites_fractional": [["Ga", 0.992, 0.4945, 0.6047], ["Ga", 0.1705, 0.8389, 0.6036], ["Ga", 0.9946, 0.9888, 0.6036], ["Ga", 0.171, 0.329, 0.6043], ["Ga", 0.3212, 0.6587, 0.6055], ["Ga", 0.3324, 0.1691, 0.6058], ["Ga", 0.504, 0.5123, 0.6068], ["Ga", 0.6685, 0.8365, 0.6043], ["Ga", 0.5042, 0.0026, 0.6075], ["Ga", 0.6631, 0.3365, 0.6054], ["Ga", 0.8383, 0.6656, 0.6044], ["Ga", 0.844, 0.1686, 0.6089], ["N", 0.16, 0.664, 0.5917], ["N", 0.3412, 0.0065, 0.5918], ["N", 0.1629, 0.1596, 0.5913], ["N", 0.3336, 0.5005, 0.5916], ["N", 0.4933, 0.8294, 0.5931], ["N", 0.4975, 0.3394, 0.5923], ["N", 0.6726, 0.6713, 0.5915], ["N", 0.8339, 0.0035, 0.5913], ["N", 0.673, 0.1693, 0.5942], ["N", 0.8297, 0.4959, 0.5906], ["N", 0.0023, 0.8297, 0.5895], ["N", 0.0046, 0.3339, 0.5921], ["Ga", 0.1655, 0.666, 0.5498], ["Ga", 0.3353, 0.0016, 0.55], ["Ga", 0.1664, 0.1655, 0.5496], ["Ga", 0.3339, 0.5002, 0.5499], ["Ga", 0.4985, 0.833, 0.5505], ["Ga", 0.4996, 0.3345, 0.5503], ["Ga", 0.6674, 0.667, 0.5499], ["Ga", 0.8335, 0.0014, 0.5498], ["Ga", 0.6683, 0.1669, 0.5512], ["Ga", 0.8328, 0.4995, 0.5493], ["Ga", 0.0001, 0.8327, 0.5487], ["Ga", 0.0001, 0.3327, 0.5502], ["N", 0.0, 0.5, 0.5361], ["N", 0.1667, 0.8333, 0.5361], ["N", 0.0, 0.0, 0.5361], ["N", 0.1667, 0.3333, 0.5361], ["N", 0.3333, 0.6667, 0.5361], ["N", 0.3333, 0.1667, 0.5361], ["N", 0.5, 0.5, 0.5361], ["N", 0.6667, 0.8333, 0.5361], ["N", 0.5, 0.0, 0.5361], ["N", 0.6667, 0.3333, 0.5361], ["N", 0.8333, 0.6667, 0.5361], ["N", 0.8333, 0.1667, 0.5361], ["Ga", 0.0, 0.5, 0.4938], ["Ga", 0.1667, 0.8333, 0.4938], ["Ga", 0.0, 0.0, 0.4938], ["Ga", 0.1667, 0.3333, 0.4938], ["Ga", 0.3333, 0.6667, 0.4938], ["Ga", 0.3333, 0.1667, 0.4938], ["Ga", 0.5, 0.5, 0.4938], ["Ga", 0.6667, 0.8333, 0.4938], ["Ga", 0.5, 0.0, 0.4938], ["Ga", 0.6667, 0.3333, 0.4938], ["Ga", 0.8333, 0.6667, 0.4938], ["Ga", 0.8333, 0.1667, 0.4938], ["N", 0.1667, 0.6667, 0.48], ["N", 0.3333, 1.0, 0.48], ["N", 0.1667, 0.1667, 0.48], ["N", 0.3333, 0.5, 0.48], ["N", 0.5, 0.8333, 0.48], ["N", 0.5, 0.3333, 0.48], ["N", 0.6667, 0.6667, 0.48], ["N", 0.8333, 1.0, 0.48], ["N", 0.6667, 0.1667, 0.48], ["N", 0.8333, 0.5, 0.48], ["N", 0.0, 0.8333, 0.48], ["N", 1.0, 0.3333, 0.48], ["Ga", 0.1667, 0.6667, 0.4377], ["Ga", 0.3333, 1.0, 0.4377], ["Ga", 0.1667, 0.1667, 0.4377], ["Ga", 0.3333, 0.5, 0.4377], ["Ga", 0.5, 0.8333, 0.4377], ["Ga", 0.5, 0.3333, 0.4377], ["Ga", 0.6667, 0.6667, 0.4377], ["Ga", 0.8333, 1.0, 0.4377], ["Ga", 0.6667, 0.1667, 0.4377], ["Ga", 0.8333, 0.5, 0.4377], ["Ga", 0.0, 0.8333, 0.4377], ["Ga", 1.0, 0.3333, 0.4377], ["N", 0.0, 0.5, 0.4239], ["N", 0.1667, 0.8333, 0.4239], ["N", 0.0, 0.0, 0.4239], ["N", 0.1667, 0.3333, 0.4239], ["N", 0.3333, 0.6667, 0.4239], ["N", 0.3333, 0.1667, 0.4239], ["N", 0.5, 0.5, 0.4239], ["N", 0.6667, 0.8333, 0.4239], ["N", 0.5, 0.0, 0.4239], ["N", 0.6667, 0.3333, 0.4239], ["N", 0.8333, 0.6667, 0.4239], ["N", 0.8333, 0.1667, 0.4239], ["Ga", 0.0, 0.5, 0.3816], ["Ga", 0.1667, 0.8333, 0.3816], ["Ga", 0.0, 0.0, 0.3816], ["Ga", 0.1667, 0.3333, 0.3816], ["Ga", 0.3333, 0.6667, 0.3816], ["Ga", 0.3333, 0.1667, 0.3816], ["Ga", 0.5, 0.5, 0.3816], ["Ga", 0.6667, 0.8333, 0.3816], ["Ga", 0.5, 0.0, 0.3816], ["Ga", 0.6667, 0.3333, 0.3816], ["Ga", 0.8333, 0.6667, 0.3816], ["Ga", 0.8333, 0.1667, 0.3816], ["N", 0.1667, 0.6667, 0.3678], ["N", 0.3333, 1.0, 0.3678], ["N", 0.1667, 0.1667, 0.3678], ["N", 0.3333, 0.5, 0.3678], ["N", 0.5, 0.8333, 0.3678], ["N", 0.5, 0.3333, 0.3678], ["N", 0.6667, 0.6667, 0.3678], ["N", 0.8333, 1.0, 0.3678], ["N", 0.6667, 0.1667, 0.3678], ["N", 0.8333, 0.5, 0.3678], ["N", 0.0, 0.8333, 0.3678], ["N", 1.0, 0.3333, 0.3678], ["H", 0.3333, 1.0, 0.3458], ["H", 0.1667, 0.1667, 0.3458], ["H", 0.3333, 0.5, 0.3458], ["H", 0.5, 0.8333, 0.3458], ["H", 0.6667, 0.6667, 0.3458], ["H", 0.6667, 0.1667, 0.3458], ["H", 0.8333, 0.5, 0.3458], ["H", 0.0, 0.8333, 0.3458], ["H", 1.0, 0.3333, 0.3458], ["Ga", 0.0048, 0.4949, 0.9994], ["Ga", 0.1627, 0.8351, 0.002], ["Ga", 0.9956, 0.0075, 0.0007], ["Ga", 0.1737, 0.3355, 0.0009], ["Ga", 0.3355, 0.6653, 0.01], ["Ga", 0.3346, 0.1661, 0.9992], ["Ga", 0.5028, 0.4986, 0.9997], ["Ga", 0.6661, 0.8289, 0.0003], ["Ga", 0.4956, 0.9933, 0.9989], ["Ga", 0.6707, 0.3407, 0.0015], ["Ga", 0.8386, 0.671, 0.999], ["Ga", 0.8212, 0.1601, 0.0003], ["N", 0.1673, 0.6663, 0.0145], ["N", 0.3337, 0.9992, 0.0138], ["N", 0.1703, 0.1678, 0.0142], ["N", 0.3377, 0.5003, 0.0155], ["N", 0.5017, 0.8338, 0.0149], ["N", 0.4991, 0.332, 0.0143], ["N", 0.6691, 0.6644, 0.014], ["N", 0.8261, 0.9978, 0.0148], ["N", 0.6584, 0.1648, 0.0139], ["N", 0.8428, 0.5053, 0.0138], ["N", 0.9983, 0.8397, 0.0143], ["N", 0.9984, 0.3255, 0.0134], ["Ga", 0.1642, 0.6664, 0.0572], ["Ga", 0.3343, 0.001, 0.0558], ["Ga", 0.1675, 0.1662, 0.056], ["Ga", 0.3342, 0.4975, 0.0576], ["Ga", 0.5031, 0.8365, 0.0573], ["Ga", 0.4995, 0.3327, 0.056], ["Ga", 0.6674, 0.6662, 0.0558], ["Ga", 0.8327, 1.0, 0.0563], ["Ga", 0.6654, 0.1665, 0.0559], ["Ga", 0.8346, 0.5014, 0.0558], ["Ga", 0.9986, 0.8341, 0.0561], ["Ga", 0.9993, 0.3316, 0.0557], ["N", 0.0, 0.5, 0.0699], ["N", 0.1667, 0.8333, 0.0699], ["N", 0.0, 0.0, 0.0699], ["N", 0.1667, 0.3333, 0.0699], ["N", 0.3333, 0.6667, 0.0699], ["N", 0.3333, 0.1667, 0.0699], ["N", 0.5, 0.5, 0.0699], ["N", 0.6667, 0.8333, 0.0699], ["N", 0.5, 0.0, 0.0699], ["N", 0.6667, 0.3333, 0.0699], ["N", 0.8333, 0.6667, 0.0699], ["N", 0.8333, 0.1667, 0.0699], ["Ga", 0.0, 0.5, 0.1122], ["Ga", 0.1667, 0.8333, 0.1122], ["Ga", 0.0, 0.0, 0.1122], ["Ga", 0.1667, 0.3333, 0.1122], ["Ga", 0.3333, 0.6667, 0.1122], ["Ga", 0.3333, 0.1667, 0.1122], ["Ga", 0.5, 0.5, 0.1122], ["Ga", 0.6667, 0.8333, 0.1122], ["Ga", 0.5, 0.0, 0.1122], ["Ga", 0.6667, 0.3333, 0.1122], ["Ga", 0.8333, 0.6667, 0.1122], ["Ga", 0.8333, 0.1667, 0.1122], ["N", 0.1667, 0.6667, 0.126], ["N", 0.3333, 1.0, 0.126], ["N", 0.1667, 0.1667, 0.126], ["N", 0.3333, 0.5, 0.126], ["N", 0.5, 0.8333, 0.126], ["N", 0.5, 0.3333, 0.126], ["N", 0.6667, 0.6667, 0.126], ["N", 0.8333, 1.0, 0.126], ["N", 0.6667, 0.1667, 0.126], ["N", 0.8333, 0.5, 0.126], ["N", 0.0, 0.8333, 0.126], ["N", 1.0, 0.3333, 0.126], ["Ga", 0.1667, 0.6667, 0.1683], ["Ga", 0.3333, 1.0, 0.1683], ["Ga", 0.1667, 0.1667, 0.1683], ["Ga", 0.3333, 0.5, 0.1683], ["Ga", 0.5, 0.8333, 0.1683], ["Ga", 0.5, 0.3333, 0.1683], ["Ga", 0.6667, 0.6667, 0.1683], ["Ga", 0.8333, 1.0, 0.1683], ["Ga", 0.6667, 0.1667, 0.1683], ["Ga", 0.8333, 0.5, 0.1683], ["Ga", 0.0, 0.8333, 0.1683], ["Ga", 1.0, 0.3333, 0.1683], ["N", 0.0, 0.5, 0.1821], ["N", 0.1667, 0.8333, 0.1821], ["N", 0.0, 0.0, 0.1821], ["N", 0.1667, 0.3333, 0.1821], ["N", 0.3333, 0.6667, 0.1821], ["N", 0.3333, 0.1667, 0.1821], ["N", 0.5, 0.5, 0.1821], ["N", 0.6667, 0.8333, 0.1821], ["N", 0.5, 0.0, 0.1821], ["N", 0.6667, 0.3333, 0.1821], ["N", 0.8333, 0.6667, 0.1821], ["N", 0.8333, 0.1667, 0.1821], ["Ga", 0.0, 0.5, 0.2244], ["Ga", 0.1667, 0.8333, 0.2244], ["Ga", 0.0, 0.0, 0.2244], ["Ga", 0.1667, 0.3333, 0.2244], ["Ga", 0.3333, 0.6667, 0.2244], ["Ga", 0.3333, 0.1667, 0.2244], ["Ga", 0.5, 0.5, 0.2244], ["Ga", 0.6667, 0.8333, 0.2244], ["Ga", 0.5, 0.0, 0.2244], ["Ga", 0.6667, 0.3333, 0.2244], ["Ga", 0.8333, 0.6667, 0.2244], ["Ga", 0.8333, 0.1667, 0.2244], ["N", 0.1667, 0.6667, 0.2382], ["N", 0.3333, 1.0, 0.2382], ["N", 0.1667, 0.1667, 0.2382], ["N", 0.3333, 0.5, 0.2382], ["N", 0.5, 0.8333, 0.2382], ["N", 0.5, 0.3333, 0.2382], ["N", 0.6667, 0.6667, 0.2382], ["N", 0.8333, 1.0, 0.2382], ["N", 0.6667, 0.1667, 0.2382], ["N", 0.8333, 0.5, 0.2382], ["N", 0.0, 0.8333, 0.2382], ["N", 1.0, 0.3333, 0.2382], ["H", 0.3333, 1.0, 0.2602], ["H", 0.1667, 0.1667, 0.2602], ["H", 0.3333, 0.5, 0.2602], ["H", 0.5, 0.8333, 0.2602], ["H", 0.6667, 0.6667, 0.2602], ["H", 0.6667, 0.1667, 0.2602], ["H", 0.8333, 0.5, 0.2602], ["H", 0.0, 0.8333, 0.2602], ["H", 1.0, 0.3333, 0.2602], ["O", 0.0906, 0.1947, 0.8347], ["O", 0.9102, 0.4529, 0.7064], ["O", 0.8862, 0.1915, 0.6489], ["Sm", 0.5459, 0.1769, 0.9389], ["O", 0.0072, 0.0118, 0.7514], ["O", 0.4717, 0.5439, 0.7904], ["O", 0.0838, 0.6273, 0.9092], ["Sm", 0.4785, 0.7948, 0.6662], ["O", 0.8945, 0.4269, 0.7874], ["O", 0.9895, 0.0465, 0.9623], ["O", 0.9811, 0.674, 0.8479], ["O", 0.12, 0.5932, 0.8153], ["Sm", 0.0578, 0.4596, 0.7452], ["O", 0.5915, 0.0637, 0.8908], ["O", 0.6408, 0.8099, 0.9614], ["O", 0.6208, 0.0031, 0.7513], ["O", 0.2822, 0.635, 0.6459], ["O", 0.8583, 0.6564, 0.6432], ["O", 0.5179, 0.5531, 0.6459], ["Sm", 0.6947, 0.7283, 0.8028], ["O", 0.2072, 0.3619, 0.962], ["Sm", 0.1564, 0.6299, 0.8654], ["Sm", 0.1788, 0.2272, 0.7395], ["O", 0.0388, 0.6636, 0.7565], ["O", 0.1955, 0.0778, 0.7032], ["Sm", 0.9653, 0.0673, 0.8725], ["Sm", 0.3304, 0.0197, 0.8006], ["O", 0.5549, 0.1628, 0.7898], ["O", 0.1111, 0.3331, 0.7798], ["Sm", 0.5919, 0.3967, 0.875], ["Sm", 0.0394, 0.6796, 0.6684], ["O", 0.8575, 0.9699, 0.6949], ["Sm", 0.1045, 0.892, 0.7325], ["O", 0.8215, 0.6184, 0.7994], ["Sm", 0.0965, 0.9614, 0.9344], ["O", 0.3297, 0.178, 0.6453], ["Sm", 0.3992, 0.8384, 0.7387], ["O", 0.3923, 0.3432, 0.7208], ["Sm", 0.4895, 0.3747, 0.6713], ["O", 0.7327, 0.3263, 0.9065], ["O", 0.483, 0.5014, 0.8997], ["Ta", 0.7947, 0.2485, 0.8748], ["Sm", 0.5038, 0.5653, 0.7379], ["O", 0.1228, 0.1715, 0.9107], ["Sm", 0.8042, 0.5633, 0.7307], ["O", 0.3957, 0.8598, 0.7902], ["Sm", 0.6302, 0.0081, 0.8002], ["O", 0.8548, 0.1445, 0.9024], ["O", 0.1877, 0.8555, 0.6425], ["Sm", 0.342, 0.6474, 0.8004], ["O", 0.4977, 0.4902, 0.9608], ["O", 0.2919, 0.5346, 0.8462], ["O", 0.089, 0.8545, 0.7971], ["Sm", 0.6623, 0.6554, 0.9331], ["O", 0.1848, 0.3163, 0.6439], ["O", 0.9669, 0.4724, 0.6449], ["O", 0.0934, 0.3307, 0.7116], ["Sm", 0.8807, 0.5209, 0.9343], ["Sm", 0.1224, 0.4366, 0.6674], ["Sm", 0.337, 0.328, 0.9299], ["O", 0.6191, 0.4192, 0.7581], ["O", 0.5377, 0.7652, 0.7118], ["Sm", 0.6627, 0.3805, 0.803], ["O", 0.8874, 0.8774, 0.8397], ["O", 0.9641, 0.9391, 0.6415], ["O", 0.8044, 0.1389, 0.8426], ["O", 0.4722, 0.3119, 0.8342], ["Sm", 0.508, 0.6856, 0.8686], ["O", 0.6887, 0.8203, 0.8991], ["Sm", 0.0012, 0.2486, 0.9409], ["O", 0.6489, 0.3443, 0.6449], ["Sm", 0.7681, 0.9292, 0.7373], ["O", 0.9412, 0.7484, 0.7019], ["O", 0.3123, 0.9359, 0.849], ["O", 0.6652, 0.8477, 0.6432], ["O", 0.675, 0.6191, 0.8499], ["Sm", 0.6677, 0.967, 0.9284], ["Sm", 0.485, 0.2095, 0.7399], ["Ta", 0.8673, 0.73, 0.8658], ["O", 0.3796, 0.7906, 0.892], ["O", 0.2586, 0.1749, 0.7851], ["Sm", 0.3129, 0.3486, 0.8166], ["O", 0.3203, 0.9906, 0.7514], ["Sm", 0.7691, 0.7572, 0.6701], ["O", 0.984, 0.389, 0.8696], ["Ta", 0.3949, 0.9865, 0.8844], ["O", 0.1437, 0.8196, 0.9632], ["O", 0.4814, 0.9626, 0.9587], ["Ta", 0.003, 0.6551, 0.7966], ["Sm", 0.3408, 0.0197, 0.6722], ["O", 0.3403, 0.1587, 0.9587], ["O", 0.7295, 0.3343, 0.8483], ["O", 0.6469, 0.5565, 0.7007], ["Sm", 0.018, 0.023, 0.7995], ["O", 0.5503, 0.793, 0.8258], ["O", 0.7862, 0.5988, 0.8983], ["Sm", 0.9932, 0.3388, 0.8186], ["O", 0.8483, 0.6824, 0.9593], ["O", 0.7883, 0.1501, 0.961], ["Sm", 0.2542, 0.7368, 0.9387], ["O", 0.0388, 0.492, 0.9607], ["O", 0.2692, 0.9263, 0.9148], ["Sm", 0.7617, 0.2763, 0.6718], ["O", 0.4307, 0.1793, 0.8963], ["O", 0.5515, 0.1984, 0.6967], ["O", 0.7981, 0.9609, 0.7895], ["O", 0.2945, 0.6054, 0.7513], ["O", 0.722, 0.7182, 0.7538], ["O", 0.5105, 0.0005, 0.648], ["Sm", 0.0456, 0.1073, 0.67], ["O", 0.259, 0.8131, 0.6998], ["O", 0.6848, 0.3642, 0.9625], ["O", 0.9777, 0.8783, 0.8927]]}, "definitions": "The barrier for holes is the channel's valence edge less the insulator's, and that for electrons is the insulator's conduction edge less the channel's. By our own rule, the glass's valence edge passes over one filled level for every 20 anions, which in oxides usually puts it 0.2 to 0.7 eV under the highest, and with nitrogen can put it further. Its conduction edge passes over up to as many empty levels that are spread over fewer than ten atoms.", "run_times": ["r²SCAN and HSE06 on the channel's crystal in our DFT code (4 atoms): 11 s on 16 vCPUs (Intel Xeon).", "melt, quench and vibrations of the glass with PET-MAD, 6 runs (99 atoms): 918 to 1,088 s each on 4 vCPUs (Intel Xeon).", "r²SCAN relaxation of the glass in our DFT code, 6 runs (99 atoms): 231 to 822 s each on 16 vCPUs (AMD EPYC, Intel Xeon).", "levels of the glass in our DFT code, once with HSE06 and twice with dielectric-dependent PBE0, 6 runs (99 atoms): 225 to 542 s each on 16 vCPUs (AMD EPYC, Intel Xeon).", "melt and quench of the insulator on the channel with PET-MAD, 10 runs (281 atoms): 718 to 1,325 s each on 16 vCPUs (AMD EPYC, Intel Xeon).", "r²SCAN relaxation of the stack in our DFT code, 10 runs (371 atoms): 453 to 1,570 s each on 16 vCPUs (AMD EPYC, Intel Xeon)."]}